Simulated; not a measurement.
{"formula": "Ni3Rh", "space_group": "I4/mmm", "property": "magnetic moments under pressure", "method": {"name": "r²SCAN, from cells of slightly less and more volume with the shape and atoms relaxed, at 0 K", "program": "dft", "known_error": "In our tests of r²SCAN on three strongly magnetic metals, the net moment's fall with pressure was within 12% of the measured one in two of them, but three times too small in YFe₂, and in 29 crystals whose d ln m/d ln V was 1 or more, another meta-GGA found no magnetic order in half, and typically differed by a factor of two in the rest."}, "notes": ["The remaining notes are on the crystal's structure and ground state.", "r²SCAN can give a metal moments that are too large, or that the real one lacks, and can choose the wrong order."], "caution": "The crystal's structure or ground state is in some doubt; see the notes after the results.", "structure": {"cell": {"a": 3.582, "c": 7.177}, "sites": [["Ni", "2a", 0, 0, 0], ["Ni", "4d", 0, 0.5, 0.25], ["Rh", "2b", 0, 0, 0.5]], "relaxed_in": "r²SCAN", "starting_structure": "a calculated one from the Alexandria database"}, "values": {"log_moment_slope_with_log_volume": 0.79, "hydrostatic_bulk_modulus_GPa": 224}, "ground_state": {"method": "r²SCAN", "program": "dft", "energy_above_hull_meV_per_atom": 2, "magnetic_order": "ferromagnetic"}, "notes_on_the_results": {"notes": ["With 2% less and more volume (steps of 0.02 in ln V), and the shape and atoms relaxed, in the same magnetic order, the pressure changes by +4.71 and −4.26 GPa, which is a bulk modulus of 224 GPa. Each 1% of volume changes a by 0.34% and c by 0.32%.", "The integral of the spin density's size, which is 0.99 μB per atom, changes by −1.62% when squeezed and by +1.56% when stretched, so d ln m/d ln V is 0.79. The net moment changes by −0.045 and +0.043 μB per formula unit.", "The remaining notes are on the crystal's structure and ground state.", "The ground state leaves out spin–orbit coupling, which is strong on Rh, and can change or remove the moments, and with them the order and any gap."]}, "run_times": {"this_property": ["r²SCAN relaxation in a fixed cell, 5 runs (4 atoms, 4,800 k-points, spin-polarised, 1 step): 12 to 14 s each on 16 vCPUs (AMD EPYC), summing to 68 s."]}}